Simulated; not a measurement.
{"film": "amorphous In–Ga–Zn oxide (In:Ga:Zn = 3:1:2)", "defect": "an oxygen vacancy", "method": "Plane-wave PAW DFT in VASP 6.6.1, with the potentials In_d, Ga_d_GW, Zn, O and H, at 450 eV, in a periodic amorphous cell of about 72 metal atoms, made self-consistent at the one k-point (¼, ¼, ¼). Each run begins with a rough one in PBEsol, which in a charged cell gives a BRMIX warning, as it starts from neutral atoms. Every run is a single point at a structure that r²SCAN relaxed in our DFT code, in a cell that a learned potential had quenched. A defect's structure is a minimum from a search about one site. It needn't be the lowest there, nor its charge the stable one. The cell has one defect for about 100 O, and a uniform background cancels any charge. Its O are matched to the perfect film's by the least movement, which also names any vacant site, and a distance from the defect is from the nearest of that site and its H. r²SCAN and LAK are meta-GGAs, and HSE06 is a screened hybrid. A shift is a core electron's binding energy, as XPS sees it, less its element's mean in the perfect cell. An initial-state shift has no hole, and is that of the depth of r²SCAN's 1s level, for the metals too. A shift with the hole comes from the cost in total energy of taking an electron from one atom's O 1s, In 3d, Ga 2p or Zn 2p shell and out of the cell, while the valence electrons relax, without spin, and the atoms and the other core electrons are held. That cost less the 1s level's depth is set against its mean over eight O, or two atoms of that metal, drawn at random from the perfect cell, and the difference is added to the initial-state shift. A defect's cell is aligned with the perfect one on the levels of the half of the atoms that lie furthest from the defect. The atoms described are any hydroxyl's O, the nearest metal to any H on metal and, where electrons are trapped, the nearby metal or pair of metals whose spheres gain most s electrons in r²SCAN. Beside an H, those must also match the metals that hold the electrons in our DFT code. If that leaves no O or no metal, the most changed one is added, which is that within 4 Å whose 1s level the defect moves most, up or down. In, Ga and Zn count as bonded to O within 2.65, 2.35 and 2.5 Å, and to H within 2.45, 2.2 and 2.25, and H to O within 1.3.", "film's_making": "The film is modelled by 7 cubic, periodic and stoichiometric cells of 168 atoms, with no surface and no hydrogen of their own. A learned potential cooled each from a melt, at 10 K/ps from 1,900 to 700 K, at no pressure. 1 more of this film's cells was dropped for beginning to crystallise. r²SCAN relaxed the cells to zero pressure, though a cube keeps a shear stress of about 1 GPa, and aged them: it put a vacancy (neutral, and +2) or a proton at each O, or a hydride beside each metal atom, relaxed, undid that and relaxed again, and kept any form that was over 0.04 eV lower with no O–O or metal–metal bond. A wider search can still find lower ones. A sputtered or ALD film isn't made so, and its structure may differ.", "known_errors": "An initial-state shift can have the wrong sign beside a defect: in our first 450 or so defects, r²SCAN's hole added 0.4 to 1.0 eV at a hydroxyl, and took 0.3 to 1.0 eV from a metal with trapped electrons, 0.2 ± 0.1 from a hydride's metal and 0.1 ± 0.2 from an O beside a vacancy. Beside a charged defect that was alone, with no free carriers, the shifts would be roughly 0.2 eV higher for each positive charge and lower for each negative one, which can be 100% of them, and that isn't added. The few drawn atoms leave the zero of the shifts with a hole unsure by about 0.04 eV, or 8% of a shift of 0.5 eV. In five defects' cells, a cutoff of 600 eV or four k-points moved r²SCAN's shifts by at most 0.01 eV, or 2% of their mean size. Between gases, such shifts were within about 5% of those of PySCF with all electrons, though each metal had only two or three gases. No larger cell was tried, and no second code has repeated a film.", "lab_check": "Against hydroxyls' measured O 1s shifts in eight crystalline hydroxides and oxyhydroxides, r²SCAN's were 14% (0.16 eV) off on average, mostly too small, which passes our bar of 25%. LAK's and HSE06's were 12% off. In amorphous InGaZnO₄, ZnGa₂O₄ and ZnAl₂O₄, seven separations of O 1s from a metal's line, less the same in that metal's own oxide, were 92% (0.23 eV) off in r²SCAN, which misses that bar, though the sources themselves scatter by 0.1 to 0.3 eV. The shifts of metal–metal bonds in GaSe and InSe had the right sign and were 33% too small, but are too few for a test. No shift at a vacancy or a hydride was checked.", "series": "XPS shifts: oxygen vacancies in amorphous In–Ga–Zn oxide (In:Ga:Zn = 3:1:2)", "cell": {"name": "cell 3, site 132", "atoms_with_no_defect": "In36 Ga12 Zn24 O96", "side_Å": 13.04, "film's_density_g/cm³": 6.19}, "charge": "+2", "metals_about_the_vacant_site_in_the_perfect_film": "InGaZn2", "atoms_within_4_Å_of_the_defect_or_described_below,_by_their_numbers_in_this_cell,_xyz_in_Å": "the vacant site: 0.00 0.00 0.00; Zn 52: 0.19 1.63 1.08; O 129: 1.78 0.42 0.87; Zn 62: 0.42 -1.76 -1.46; O 159: 1.51 -0.39 -2.08; In 2: -1.92 -0.86 1.52; Ga 37: 2.38 0.71 -0.84; O 81: -1.14 2.52 -0.32; O 115: -0.96 0.87 2.54; O 160: -2.97 0.23 0.14; O 111: 0.47 -3.13 -0.13; O 107: -0.48 -1.86 2.68; In 33: -2.60 1.36 -1.57; O 126: 2.07 2.51 -1.22; O 85: -1.10 1.60 -2.96; In 21: 0.23 2.90 -2.05; O 73: -2.54 -2.52 0.33; Zn 56: 0.80 -3.07 1.80; Zn 68: 0.22 -0.35 3.74; O 156: 0.86 3.32 1.57; O 136: -0.93 -2.82 -2.44; In 31: 3.09 -0.41 2.45; Zn 58: -1.39 -3.67 -0.65", "about_this_form": ["The perfect film here is a lower form of the cell, to which the search for this defect led, though the drawn atoms are the first form's."], "atoms": [{"line": "O 1s of atom 160", "is": "the most changed O within 4 Å", "neighbours_(and_how_many_O_each_metal_has)": "In at 2.05 Å (5 O), In at 2.08 Å (5 O), In at 2.20 Å (6 O)", "from_the_defect_Å": 2.98, "in_the_perfect_film": "In at 2.08 Å (6 O), In at 2.08 Å (5 O), In at 2.21 Å (6 O)", "moved_from_there_Å": 0.05, "initial-state_shift_in_r²SCAN_eV": -0.25, "of_which_the_change_from_the_perfect_film_eV": 0.45, "shift_with_the_hole_eV": {"r²SCAN": -0.47, "LAK": -0.46, "HSE06": -0.46}}, {"line": "Zn 2p of atom 62", "is": "the most changed metal within 4 Å", "neighbours": "O at 1.86, 1.91 and 1.97 Å; nearest metal Zn at 2.72 Å", "from_the_defect_Å": 2.33, "in_the_perfect_film": "O at 1.96, 1.97, 2.01 and 2.08 Å; nearest metal Zn at 2.68 Å", "moved_from_there_Å": 0.39, "initial-state_shift_in_r²SCAN_eV": 1.21, "of_which_the_change_from_the_perfect_film_eV": 0.72, "shift_with_the_hole_eV": {"r²SCAN": 0.95, "LAK": 0.97, "HSE06": 1.01}}], "other_atoms_within_4_Å": {"columns": "the atom (and its neighbours), its distance from the defect in Å, its initial-state shift in r²SCAN, and the change in that from the perfect film, in eV", "rows": ["Zn 52 (4 O) 1.97 0.25 -0.11", "O 129 (InGaZn) 2.02 0.29 0.42", "O 159 (GaZn2, was GaZn3) 2.60 0.64 0.35", "In 2 (5 O, was 6 O) 2.60 0.32 0.35", "Ga 37 (4 O) 2.62 0.18 -0.08", "O 81 (In2Zn2) 2.78 0.30 -0.18", "O 115 (InGaZn2) 2.85 0.78 0.17", "O 111 (Zn4) 3.17 0.25 0.25", "O 107 (In2Zn2) 3.30 0.11 0.17", "In 33 (5 O) 3.33 0.10 0.08", "O 126 (In2Ga, was In2GaZn) 3.48 0.07 -0.39", "O 85 (In3) 3.54 -0.43 0.00", "In 21 (5 O) 3.56 -0.03 -0.41", "O 73 (In2GaZn) 3.59 -0.23 0.09", "Zn 56 (4 O) 3.64 -0.57 -0.03", "Zn 68 (4 O) 3.76 0.11 0.09", "O 156 (In2Zn) 3.77 -0.12 -0.22", "O 136 (InZn3) 3.84 0.38 0.06", "In 31 (5 O) 3.96 0.27 0.35", "Zn 58 (4 O) 3.98 -0.20 -0.03"]}, "initial-state_shifts_in_r²SCAN_of_the_cell's_95_O": {"mean_change_from_the_perfect_film_of_the_12_within_4_Å_eV": 0.1, "greatest_eV": {"here": 0.93, "at_the_same_sites_in_the_perfect_film": 0.93}, "number_over_+0.8_eV": {"here": 1, "at_the_same_sites_in_the_perfect_film": 2}}, "rough_addition_to_the_shifts_beside_the_defect_if_it_were_alone,_with_no_background_or_free_carriers,_as_a_point_charge_in_the_film's_calculated_static_permittivity_eV": 0.37, "mean_seconds_for_one_hole_on_16_vCPUs,_with_the_last_two_starting_from_r²SCAN's_orbitals": {"the start in PBEsol": 268, "r²SCAN": 468, "LAK": 709, "HSE06": 2659}, "run_times": ["r²SCAN ground state, with core levels and field gradients, in VASP, 2 runs (167 to 168 atoms): 568 to 671 s each on 16 vCPUs (AMD EPYC, Intel Xeon).", "single points with a core hole in r²SCAN, then LAK, then HSE06, in VASP, 2 runs (167 atoms): 3,852 to 4,359 s each on 16 vCPUs (AMD EPYC, Intel Xeon).", "LAK ground state, with core levels and field gradients, in VASP (167 atoms): 535 s on 16 vCPUs (Intel Xeon).", "HSE06 ground state, with core levels and field gradients, in VASP (167 atoms): 3,363 s on 16 vCPUs (AMD EPYC)."]}